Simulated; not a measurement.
{"formula": "ReCl3", "space_group": "R-3m", "property": "relaxed structure and ground state", "method": {"name": "RPBE", "program": "dft", "in_general": "The crystal is relaxed with density functional theory in a plane-wave PAW code, using RPBE, a GGA functional, with spin. DFT starts from a learned potential's guess (PET-MAD or PET-OMat) where that lies near the starting structure, and from the starting structure too where the guess goes far. A few collinear magnetic orders are tried wherever a moment survives, and the relaxation keeps the starting symmetry unless such an order lowers it. All this is at 0 K, for perfectly ordered crystals, without zero-point energy, spin–orbit coupling, a Hubbard U or long-range dispersion forces."}, "caution": "Some of these results are doubtful; see the notes after them.", "values": {"volume_Å3_per_atom": 35.64, "density_g_per_cm3": 3.41, "formation_energy_eV_per_atom": -0.659, "band_gap_eV": 1.12, "least_direct_gap_eV": 1.15, "magnetic_order": "none"}, "structure": {"cell": {"a": 10.544, "c": 26.657}, "sites": [["Re", "18h", 0.0773, 0.9227, 0.2868], ["Cl", "18h", 0.1056, 0.8944, 0.2038], ["Cl", "18h", 0.1064, 0.8936, 0.3747], ["Cl", "18h", 0.1538, 0.8462, 0.7126]], "relaxed_in": "RPBE", "starting_structure": "a measured one from the Crystallography Open Database", "before_relaxation": {"space_group": "R-3m", "cell": {"a": 10.33, "c": 20.36}, "sites": [["Re", "18h", 0.0803, 0.9197, 0.2738], ["Cl", "18h", 0.0957, 0.9043, 0.1622], ["Cl", "18h", 0.1041, 0.8959, 0.3898], ["Cl", "18h", 0.1585, 0.8415, 0.7213]]}}, "measured": ["Measured at an unlisted temperature: a = 10.330 Å and c = 20.360 Å (Cotton and Mague, Inorganic Chemistry 3, 1402, 1964; COD 4343759). The relaxed volume is 36.4% larger. In the measured cell, the relaxed fractional coordinates put the farthest atom 0.86 Å from its measured place."], "notes_on_the_results": {"notes": ["Relaxed ReCl₃: space group R-3m, 24 atoms in the primitive cell, 35.64 Å³ per atom, 3.41 g/cm³", "Neighbours: Re has 5 Cl (4 at 2.27 to 2.43 and 1 at 2.74 Å) and 2 Re at 2.44 Å. Cl1 has 1 Re at 2.27 Å. Cl2 has 2 Re at 2.40 and 2.74 Å (106° apart). Cl3 has 2 Re at 2.43 Å (60° apart).", "The strongest bonds, judged by their lengths, form layers, and the shortest contact between those is Cl–Cl at 4.60 Å.", "DFT ends in this structure both from the starting structure and from a learned potential's guess.", "Formation energy: −0.659 eV per atom, from hcp Re (space group P6_3/mmc) and Cl₂ molecules.", "Magnetism: no moments. No lower state came from starting with parallel or opposed spins.", "Band gap (RPBE): 1.12 eV, indirect, from a point near k = (0.33, 0.25, 0.08) to the zone-boundary point k = (0, 0, 1.5). The least direct gap is 1.15 eV, at the zone-boundary point k = (0.5, 0, 0.5). Here k is in the reciprocal axes of the conventional cell."], "on_the_method": {"caveats": ["Its layers, chains or molecules are all but unbound in this functional, so its volume probably depends on where the relaxation stopped."]}}, "run_times": {"this_calculation": ["RPBE single point, 4 runs (24 atoms): from 8 s (2×2×2 k-mesh, light settings) to 18 s (2×2×2 k-mesh, spin-polarised, light settings) on 4 vCPUs (AMD EPYC), summing to 61 s.", "RPBE relaxation, 2 runs (24 atoms): 7 s (4×4×4 k-mesh, 2 steps) and 21 s (3×3×3 k-mesh, 12 steps) on 16 vCPUs (AMD EPYC).", "RPBE relaxation, 3 runs (24 atoms): from 12 s (16 k-points, 2 steps) to 31 s (3×3×3 k-mesh, 9 steps) on 4 vCPUs (AMD EPYC), summing to 56 s.", "RPBE single point with band energies, 2 runs (24 atoms, 16 k-points): 21 s (bands at 13 k-points) and 22 s (bands at 16 k-points) on 4 vCPUs (AMD EPYC).", "Together these used 18 vCPU-minutes."]}}